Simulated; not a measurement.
{"formula": "NiAu2Bi4", "space_group": "R-3m", "property": "plasma frequency and Fermi velocity", "method": {"name": "r²SCAN+rVV10", "program": "The DFT code and BoltzTraP2 26.3.1", "known_error": "In our tests on 28 metals, its plasma frequencies missed the measured ones by 13% in the median and were mostly too high, most of all in the magnets Fe and FeSn, at 1.7 and 2.6 times the measured."}, "notes": ["BoltzTraP2 interpolated the bands from 2520 irreducible k-points. The sums over the Fermi surface are at 300 K, without spin–orbit coupling. The plasma frequency is Drude's, unscreened. All electrons are taken to have one mean free path λ, which isn't calculated. Correlations that make electrons heavier are left out."], "values": {"plasma_frequency_eV": 5.99, "rms_fermi_velocity_1e5_m_per_s": 8.36, "resistivity_times_mean_free_path_1e-16_ohm_m2": 11.8, "lowest_plasma_frequency_eV": 5.96, "highest_plasma_frequency_eV": 6.01, "resistivity_times_mean_free_path_along_best_axis_1e-16_ohm_m2": 11.5, "resistivity_times_mean_free_path_along_worst_axis_1e-16_ohm_m2": 12.3}, "structure": {"cell": {"a": 4.196, "c": 34.09}, "sites": [["Ni", "3a", 0, 0, 0], ["Au", "6c", 0, 0, 0.0836], ["Bi", "6c", 0, 0, 0.2036], ["Bi", "6c", 0, 0, 0.3692]], "relaxed_in": "r²SCAN+rVV10", "starting_structure": "a calculated one from the Alexandria database"}, "ground_state": {"method": "r²SCAN+rVV10", "program": "dft", "energy_above_hull_meV_per_atom": 52, "magnetic_order": "none"}, "notes_on_the_results": {"notes": ["The plasma frequency is 6.01 eV in the ab plane and 5.96 along c, with a root mean square of 5.99. On their own k-mesh, these sums have 0.49 states per eV and atom at the Fermi level.", "The resistivity times λ is 11.5 × 10⁻¹⁶ Ω m² in the ab plane and 12.3 along c, with a harmonic mean of 11.8."]}, "run_times": {"this_property": ["r²SCAN+rVV10 single point with band energies (7 atoms, 338 k-points, bands at 66 k-points): 20 s on 4 vCPUs (AMD EPYC).", "r²SCAN+rVV10 single point with band energies, 9 runs (7 atoms, 338 k-points): from 9 s (bands at 130 k-points) to 29 s (bands at 1,260 k-points) on 16 vCPUs (AMD EPYC), summing to 3.3 min.", "BoltzTraP2, band interpolation and Boltzmann transport, 5 runs (7 atoms, 8 bands): from 15 s (66 irreducible k-points) to 64 s (2,520 irreducible k-points) on 4 vCPUs (AMD EPYC), summing to 2.4 min.", "Together these used 64 vCPU-minutes."]}}